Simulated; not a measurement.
{"formula": "SrZn(CO3)2", "space_group": "R-3", "property": "Seebeck coefficient against doping and temperature", "of": {"carriers": "holes"}, "method": {"name": "Boltzmann equation at a constant relaxation time, on HSE06's bands with spin–orbit coupling, as our own script fitted them to its levels and r²SCAN's", "program": "The DFT code and BoltzTraP2 26.3.1", "known_error": "In our only tests with gaps over 1 eV in r²SCAN, on three oxides and TiCoSb, whose gaps reach 2.2 eV, it fell short of all 14 measured coefficients, typically by a third."}, "notes": ["BoltzTraP2 interpolated the bands from 247 k-points that symmetry leaves distinct, and misses further points near the edges by about 1 meV.", "Each mass is that of one parabolic band with as many holes and the same conductivity or Seebeck coefficient.", "The values without an axis are for grains of all orientations side by side.", "While one sign of carrier conducts, the coefficient depends on how the relaxation time changes with energy, and not on its length. The second set of values has scattering in proportion to the density of states, which in doped crystals missed measurements by more, nearly always falling short, and sometimes had the wrong sign.", "Doping only moves the Fermi level in the static crystal's bands, which is crude at 10²¹ per cm³. Phonon drag and polarons are left out, and whether the crystal can be so doped or so heated isn't calculated.", "The remaining notes are on the crystal's structure and ground state.", "The gap in r²SCAN is typically 20 to 30% too narrow, by our tests."], "caution": "Some of these results are doubtful; see the notes after them.", "values": {"net_doping_per_cm3": [1e+18, 1e+19, 1e+20, 1e+21], "seebeck_coefficient_microvolt_per_K": {"300 K": [748, 550, 353, 166], "600 K": [822, 624, 425, 230], "900 K": [861, 663, 464, 267]}, "seebeck_coefficient_with_scattering_by_density_of_states_microvolt_per_K": {"300 K": [687, 489, 293, 114], "600 K": [785, 587, 389, 200], "900 K": [844, 645, 448, 255]}, "seebeck_coefficient_by_axis_microvolt_per_K": {"a": {"300 K": [749, 551, 354, 168], "600 K": [826, 628, 430, 235], "900 K": [866, 668, 469, 272]}, "c": {"300 K": [743, 545, 348, 158], "600 K": [798, 599, 401, 201], "900 K": [828, 630, 431, 232]}}, "conductivity_over_relaxation_time_1e18_per_ohm_m_s": {"300 K": [0.0081, 0.081, 0.81, 7.5], "600 K": [0.0059, 0.059, 0.59, 5.5], "900 K": [0.0048, 0.048, 0.47, 4.6]}, "conductivity_over_relaxation_time_by_axis_1e18_per_ohm_m_s": {"a": {"300 K": [0.01, 0.1, 1.0, 9.3], "600 K": [0.0075, 0.075, 0.74, 7.0], "900 K": [0.0062, 0.062, 0.62, 5.9]}, "c": {"300 K": [0.0042, 0.042, 0.42, 3.9], "600 K": [0.0028, 0.028, 0.27, 2.5], "900 K": [0.0019, 0.019, 0.19, 1.8]}}, "fermi_level_below_the_valence_band_top_eV": {"300 K": [-0.16, -0.1, -0.04, 0.03], "600 K": [-0.39, -0.27, -0.15, -0.02], "900 K": [-0.63, -0.45, -0.27, -0.08]}, "conductivity_mass_in_electron_masses": {"300 K": [3.5, 3.5, 3.5, 3.8], "600 K": [4.8, 4.8, 4.8, 5.1], "900 K": [5.9, 5.9, 5.9, 6.2]}, "seebeck_mass_in_electron_masses": {"300 K": [7.2, 7.2, 7.2, 7.1], "600 K": [6.4, 6.4, 6.3, 6.2], "900 K": [5.7, 5.7, 5.7, 5.6]}, "highest_power_factor_over_relaxation_time_1e10_W_per_m_K2_s": {"300 K": 21, "600 K": 29, "900 K": 33}, "doping_at_that_power_factor_per_cm3": {"300 K": 1e+21, "600 K": 1e+21, "900 K": 1e+21}, "seebeck_coefficient_at_that_power_factor_microvolt_per_K": {"300 K": 166, "600 K": 230, "900 K": 267}, "gap_of_these_bands_eV": 6.09}, "structure": {"cell": {"a": 4.907, "c": 16.633}, "sites": [["Sr", "3a", 0, 0, 0], ["Zn", "3b", 0, 0, 0.5], ["C", "6c", 0, 0, 0.239], ["O", "18f", 0.0503, 0.2836, 0.241]], "relaxed_in": "r²SCAN", "starting_structure": "a calculated one, made by putting other elements into a structure from the Materials Project or the Crystallography Open Database and relaxing it with the learned potential PET-OMat"}, "ground_state": {"method": "r²SCAN", "program": "dft", "energy_above_hull_meV_per_atom": 23, "magnetic_order": "none"}, "notes_on_the_results": {"notes": ["The bands are r²SCAN's, corrected by a fit to HSE06's own levels at 50 k-points. Near the edges the fit misses a point that is left out of it by about 1 meV, on average.", "The bands have a gap of 6.09 eV, against a gap of 4.72 eV in r²SCAN with spin–orbit coupling.", "Within 0.3 eV of their top, the valence bands have maxima at the zone-boundary point k = (0.5, 0, 0.5) (3 valleys). Here k is in the reciprocal axes of the conventional cell. Valleys with a barrier of under 15 meV between them count as one.", "The highest power factor is sought among the dopings of 10¹⁷ to 10²¹ per cm³ that give the coefficient the carriers' own sign, and leave the Fermi level within 0.5 eV of the gap. At 300, 600 and 900 K it is still rising at one of those limits."]}, "run_times": {"this_property": ["r²SCAN+SOC single point with band energies, 4 runs (10 atoms, 81 k-points): from 7 s (bands at 14 k-points) to 25 s (bands at 106 k-points) on 16 vCPUs, summing to 57 s.", "r²SCAN+SOC single point with band energies (10 atoms, 81 k-points, bands at 4 k-points): 19 s on 4 vCPUs (Intel Xeon).", "Gaussian-process model of a hybrid's correction to the bands, 3 runs: 1 s each on 4 vCPUs (Intel Xeon), summing to 3 s.", "HSE06+SOC single point with band energies, 2 runs (10 atoms, 4×4×4 k-mesh, light settings): 1.7 min (bands at 20 k-points) and 1.9 min (bands at 16 k-points) on 16 vCPUs (Intel Xeon).", "BoltzTraP2, band interpolation and Boltzmann transport (10 atoms, 8 bands, 247 irreducible k-points): 5 s on 4 vCPUs (Intel Xeon).", "BoltzTraP2, band interpolation and search for valleys (10 atoms, 8 bands, 247 irreducible k-points): 2 s on 4 vCPUs (Intel Xeon).", "Together these used 75 vCPU-minutes."]}}